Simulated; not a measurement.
{"formula": "Sr3Sc2MoO9", "space_group": "C2/m", "property": "electric field gradients and quadrupole couplings", "method": {"name": "r²SCAN", "program": "dft", "known_error": "In our tests on 74 crystals, 83 quadrupole couplings of various elements lay typically 10% from the measured ones, and within 25% four times in five, though small ones can be far off."}, "notes": ["The gradients are for atoms at rest. Vzz is the tensor's principal value of largest size. A coupling is the size of eQVzz/h, for the isotope's tabulated quadrupole moment Q (Stone, IAEA, INDC(NDS)-0833, 2021). A site's number counts its element's sites in the structure's order.", "The remaining notes are on the crystal's structure and ground state.", "The gap in r²SCAN is typically 20 to 30% too narrow, by our tests."], "caution": "Some of these results are doubtful; see the notes after them.", "structure": {"cell": {"a": 17.886, "b": 8.141, "c": 5.652, "beta": 108.36}, "sites": [["Sr", "4g", 0, 0.2378, 0], ["Sr", "8j", 0.1607, 0.243, 0.6675], ["Sc", "2c", 0, 0, 0.5], ["Sc", "2d", 0, 0.5, 0.5], ["Sc", "4i", 0.1664, 0, 0.1705], ["Mo", "4i", 0.3331, 0, 0.829], ["O", "4h", 0, 0.2542, 0.5], ["O", "4i", 0.0721, 0, 0.8703], ["O", "4i", 0.1033, 0, 0.4004], ["O", "4i", 0.2409, 0, 0.9312], ["O", "4i", 0.2743, 0, 0.484], ["O", "4i", 0.3978, 0, 0.1746], ["O", "4i", 0.4278, 0, 0.7395], ["O", "8j", 0.1705, 0.2631, 0.1709]], "relaxed_in": "r²SCAN", "starting_structure": "a guess, made by putting other elements into another crystal's structure, and relaxing or resizing it with learned potentials"}, "values": {"sites": {"Sr1": {"Vzz_1e21_V_per_m2": -4.99, "asymmetry": 1.0, "isotope": "87Sr", "quadrupole_coupling_size_MHz": 36.8, "highest_NQR_line_MHz": 5.61}, "Sr2": {"Vzz_1e21_V_per_m2": -5.79, "asymmetry": 0.39, "isotope": "87Sr", "quadrupole_coupling_size_MHz": 42.7, "highest_NQR_line_MHz": 7.02}, "Sc1": {"Vzz_1e21_V_per_m2": 1.37, "asymmetry": 0.48, "Vzz_axis": "at 90° to its shortest bond (to O)", "isotope": "45Sc", "quadrupole_coupling_size_MHz": 7.29, "highest_NQR_line_MHz": 1.52}, "Sc2": {"Vzz_1e21_V_per_m2": -8.24, "asymmetry": 0.1, "Vzz_axis": "along b (towards a neighbouring O)", "isotope": "45Sc", "quadrupole_coupling_size_MHz": 43.8, "highest_NQR_line_MHz": 9.38}, "Sc3": {"Vzz_1e21_V_per_m2": 3.7, "asymmetry": 0.12, "Vzz_axis": "along b (towards a neighbouring O)", "isotope": "45Sc", "quadrupole_coupling_size_MHz": 19.7, "highest_NQR_line_MHz": 4.21}, "Mo": {"Vzz_1e21_V_per_m2": 2.77, "asymmetry": 0.72, "isotope": "95Mo", "quadrupole_coupling_size_MHz": 1.47, "highest_NQR_line_MHz": 0.409}, "O1": {"Vzz_1e21_V_per_m2": -2.78, "asymmetry": 0.09, "isotope": "17O", "quadrupole_coupling_size_MHz": 1.72, "highest_NQR_line_MHz": 0.515}, "O2": {"Vzz_1e21_V_per_m2": -1.59, "asymmetry": 0.86, "isotope": "17O", "quadrupole_coupling_size_MHz": 0.984, "highest_NQR_line_MHz": 0.266}, "O3": {"Vzz_1e21_V_per_m2": -1.58, "asymmetry": 0.59, "isotope": "17O", "quadrupole_coupling_size_MHz": 0.978, "highest_NQR_line_MHz": 0.277}, "O4": {"Vzz_1e21_V_per_m2": -0.76, "asymmetry": 0.55, "isotope": "17O", "quadrupole_coupling_size_MHz": 0.473, "highest_NQR_line_MHz": 0.135}, "O5": {"Vzz_1e21_V_per_m2": 0.69, "asymmetry": 0.52, "isotope": "17O", "quadrupole_coupling_size_MHz": 0.424, "highest_NQR_line_MHz": 0.121}, "O6": {"Vzz_1e21_V_per_m2": -1.41, "asymmetry": 0.61, "isotope": "17O", "quadrupole_coupling_size_MHz": 0.87, "highest_NQR_line_MHz": 0.246}, "O7": {"Vzz_1e21_V_per_m2": -1.53, "asymmetry": 0.18, "isotope": "17O", "quadrupole_coupling_size_MHz": 0.948, "highest_NQR_line_MHz": 0.283}, "O8": {"Vzz_1e21_V_per_m2": 0.95, "asymmetry": 0.27, "isotope": "17O", "quadrupole_coupling_size_MHz": 0.586, "highest_NQR_line_MHz": 0.173}}}, "ground_state": {"method": "r²SCAN", "program": "dft", "energy_above_hull_meV_per_atom": 0, "magnetic_order": "none"}, "notes_on_the_results": {"notes": ["Where the asymmetry is near 1, Vzz's sign and axis say little."]}, "run_times": {"this_property": ["r²SCAN single point with electric field gradients (30 atoms, 120 k-points): 15 s on 16 vCPUs (AMD EPYC)."]}}